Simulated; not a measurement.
{"material": "amorphous Si₀.₈Nb₀.₂O₂.₁ on 4H-SiC", "family": "amorphous insulators on GaN and silicon carbide", "design": {"channel": "4H-SiC", "host": "Si", "guest": "Nb", "share": 0.2, "nitrogen": 0}, "what": "one periodic stack of amorphous Si₀.₈Nb₀.₂O₂.₁ and 4H-SiC(0001), with two interfaces", "formula": "Nb6C120H24O75Si144", "method": "Quenched from the melt with the learned potential PET-MAD, and partly relaxed in r²SCAN with the channel's inner planes held. The barriers use this stack's line-up, HSE06 edges for the channel, and dielectric-dependent PBE0 edges for the vibrating glass. The channel is two mirrored halves, whose backs are capped with hydrogen and face each other across a gap.", "check_against_measurements": {"summary": "Barriers for holes were compared with 18 photoemission values from three groups, mostly of simple oxides on GaN. A change of insulator within one group's values was 0.63 eV off, against 1.03 eV for predicting no change, but among the metal oxides alone it was hardly better than predicting no change. Barriers for electrons failed the same check (1.6 eV off, no better than no change), and oxynitrides, the interface's own dipole and the other properties are unchecked.", "properties": {"barrier for holes": {"bar": "missed, with an error in a change of 0.63 eV, where 0.5 was allowed and predicting no change gives 1.03", "least_change_taken_as_resolved": "0.65 eV"}}, "failed": {"barrier for electrons": "an error in a change of 1.63 eV, against a bar of 0.50 and 1.60 for predicting no change"}}, "known_limit": "Against 12 measured cases on GaN and SiC, ten of this method's conduction edges were within about 0.8 eV, as often high as low. MgO's was about 3 eV too low, and that of an oxide of Al and Ti 1.5 eV too high. So a change in the barrier for electrons between insulators was no better than predicting none.", "caveats": ["By our own rule, a cell is partly crystallised if its cations' strongest Bragg peak is over half a perfect crystal's. Glassy ones have 0.15 to 0.4 of it, and some lie between.", "The hybrid's gaps of these glasses can miss those of real films by about 2 eV either way. Silica's is 9.9 eV against a measured 8.9 (Afanas'ev and Stesmans, 2000), and MgO's barriers on GaN are 2.3 eV for holes and 0.1 for electrons, against a measured 1.2 and 2.8 (Supardan and colleagues, 2019)."], "against_photoemission": "This very pair wasn't compared. In the check's SiO₂ on 4H-SiC, the insulator's conduction edge over the channel's valence edge is 0.13 eV above one group's measured value, and the barrier for holes is 0.88 eV above one group's measured value. This design may miss by another amount.", "quench_ps": 13.8, "partly_crystallised": false, "strongest_bragg_peak_of_the_cations": 0.21, "barriers_ev": {"electrons": 0.533, "holes": 3.844}, "r2scan_gap_at_one_k_point_ev": 1.096, "largest_force_left_ev_angstrom": 0.077, "structure_from_learned_potential": {"lattice_angstrom": [[9.228, 5.328, 0.0], [-9.228, 5.328, 0.0], [0.0, 0.0, 44.511]], "sites_fractional": [["Si", 0.9985, 0.4991, 0.6163], ["Si", 0.1674, 0.8357, 0.6171], ["Si", 0.0074, 0.0143, 0.6211], ["Si", 0.1659, 0.3337, 0.613], ["Si", 0.3281, 0.6601, 0.6145], ["Si", 0.3456, 0.1712, 0.6157], ["Si", 0.4934, 0.495, 0.6142], ["Si", 0.6694, 0.8341, 0.6154], ["Si", 0.5006, 0.9908, 0.6176], ["Si", 0.6716, 0.3337, 0.6158], ["Si", 0.8271, 0.661, 0.6172], ["Si", 0.8329, 0.17, 0.6162], ["C", 0.1645, 0.6681, 0.6021], ["C", 0.3365, 0.9987, 0.603], ["C", 0.1734, 0.1677, 0.6022], ["C", 0.3315, 0.499, 0.5995], ["C", 0.4992, 0.8284, 0.6014], ["C", 0.5062, 0.3359, 0.6005], ["C", 0.6642, 0.665, 0.6021], ["C", 0.8375, 0.0036, 0.6031], ["C", 0.6629, 0.1619, 0.6022], ["C", 0.8348, 0.5013, 0.6012], ["C", 0.9978, 0.8363, 0.6056], ["C", 0.9984, 0.3339, 0.6006], ["Si", 0.1657, 0.6669, 0.5594], ["Si", 0.3343, 0.9998, 0.5598], ["Si", 0.1674, 0.1659, 0.5596], ["Si", 0.3331, 0.5, 0.5582], ["Si", 0.5, 0.8328, 0.5592], ["Si", 0.5012, 0.3337, 0.5588], ["Si", 0.6663, 0.6662, 0.5594], ["Si", 0.835, 0.0011, 0.5601], ["Si", 0.6655, 0.1654, 0.5596], ["Si", 0.8336, 0.5004, 0.5593], ["Si", 0.9993, 0.8343, 0.5609], ["Si", 0.9991, 0.3334, 0.5589], ["C", 0.1667, 0.5, 0.5451], ["C", 0.3333, 0.8333, 0.5451], ["C", 0.1667, 1.0, 0.5451], ["C", 0.3333, 0.3333, 0.5451], ["C", 0.5, 0.6667, 0.5451], ["C", 0.5, 0.1667, 0.5451], ["C", 0.6667, 0.5, 0.5451], ["C", 0.8333, 0.8333, 0.5451], ["C", 0.6667, 1.0, 0.5451], ["C", 0.8333, 0.3333, 0.5451], ["C", 0.0, 0.6667, 0.5451], ["C", 0.0, 0.1667, 0.5451], ["Si", 0.1667, 0.5, 0.5025], ["Si", 0.3333, 0.8333, 0.5025], ["Si", 0.1667, 1.0, 0.5025], ["Si", 0.3333, 0.3333, 0.5025], ["Si", 0.5, 0.6667, 0.5025], ["Si", 0.5, 0.1667, 0.5025], ["Si", 0.6667, 0.5, 0.5025], ["Si", 0.8333, 0.8333, 0.5025], ["Si", 0.6667, 1.0, 0.5025], ["Si", 0.8333, 0.3333, 0.5025], ["Si", 0.0, 0.6667, 0.5025], ["Si", 0.0, 0.1667, 0.5025], ["C", 0.1667, 0.6667, 0.4884], ["C", 0.3333, 0.0, 0.4884], ["C", 0.1667, 0.1667, 0.4884], ["C", 0.3333, 0.5, 0.4884], ["C", 0.5, 0.8333, 0.4884], ["C", 0.5, 0.3333, 0.4884], ["C", 0.6667, 0.6667, 0.4884], ["C", 0.8333, 0.0, 0.4884], ["C", 0.6667, 0.1667, 0.4884], ["C", 0.8333, 0.5, 0.4884], ["C", 0.0, 0.8333, 0.4884], ["C", 0.0, 0.3333, 0.4884], ["Si", 0.1667, 0.6667, 0.446], ["Si", 0.3333, 0.0, 0.446], ["Si", 0.1667, 0.1667, 0.446], ["Si", 0.3333, 0.5, 0.446], ["Si", 0.5, 0.8333, 0.446], ["Si", 0.5, 0.3333, 0.446], ["Si", 0.6667, 0.6667, 0.446], ["Si", 0.8333, 0.0, 0.446], ["Si", 0.6667, 0.1667, 0.446], ["Si", 0.8333, 0.5, 0.446], ["Si", 0.0, 0.8333, 0.446], ["Si", 0.0, 0.3333, 0.446], ["C", 1.0, 0.5, 0.4319], ["C", 0.1667, 0.8333, 0.4319], ["C", 0.0, 0.0, 0.4319], ["C", 0.1667, 0.3333, 0.4319], ["C", 0.3333, 0.6667, 0.4319], ["C", 0.3333, 0.1667, 0.4319], ["C", 0.5, 0.5, 0.4319], ["C", 0.6667, 0.8333, 0.4319], ["C", 0.5, 1.0, 0.4319], ["C", 0.6667, 0.3333, 0.4319], ["C", 0.8333, 0.6667, 0.4319], ["C", 0.8333, 0.1667, 0.4319], ["Si", 1.0, 0.5, 0.3894], ["Si", 0.1667, 0.8333, 0.3894], ["Si", 0.0, 0.0, 0.3894], ["Si", 0.1667, 0.3333, 0.3894], ["Si", 0.3333, 0.6667, 0.3894], ["Si", 0.3333, 0.1667, 0.3894], ["Si", 0.5, 0.5, 0.3894], ["Si", 0.6667, 0.8333, 0.3894], ["Si", 0.5, 1.0, 0.3894], ["Si", 0.6667, 0.3333, 0.3894], ["Si", 0.8333, 0.6667, 0.3894], ["Si", 0.8333, 0.1667, 0.3894], ["C", 0.1667, 0.6667, 0.3752], ["C", 0.3333, 0.0, 0.3752], ["C", 0.1667, 0.1667, 0.3752], ["C", 0.3333, 0.5, 0.3752], ["C", 0.5, 0.8333, 0.3752], ["C", 0.5, 0.3333, 0.3752], ["C", 0.6667, 0.6667, 0.3752], ["C", 0.8333, 0.0, 0.3752], ["C", 0.6667, 0.1667, 0.3752], ["C", 0.8333, 0.5, 0.3752], ["C", 0.0, 0.8333, 0.3752], ["C", 0.0, 0.3333, 0.3752], ["H", 0.1667, 0.6667, 0.3512], ["H", 0.3333, 0.0, 0.3512], ["H", 0.1667, 0.1667, 0.3512], ["H", 0.3333, 0.5, 0.3512], ["H", 0.5, 0.8333, 0.3512], ["H", 0.5, 0.3333, 0.3512], ["H", 0.6667, 0.6667, 0.3512], ["H", 0.8333, 0.0, 0.3512], ["H", 0.6667, 0.1667, 0.3512], ["H", 0.8333, 0.5, 0.3512], ["H", 0.0, 0.8333, 0.3512], ["H", 0.0, 0.3333, 0.3512], ["Si", 0.0033, 0.5105, 0.9996], ["Si", 0.165, 0.8388, 0.0009], ["Si", 0.0019, 0.0182, 0.998], ["Si", 0.163, 0.3424, 0.0037], ["Si", 0.3367, 0.6714, 0.9997], ["Si", 0.3345, 0.1717, 0.0015], ["Si", 0.4922, 0.4959, 0.0005], ["Si", 0.6636, 0.8279, 0.9981], ["Si", 0.5016, 0.0082, 0.9994], ["Si", 0.6632, 0.3364, 0.0023], ["Si", 0.8336, 0.6787, 1.0], ["Si", 0.8249, 0.1722, 0.9997], ["C", 0.17, 0.673, 0.0143], ["C", 0.3331, 0.0035, 0.0137], ["C", 0.1674, 0.1743, 0.0146], ["C", 0.3331, 0.5058, 0.0152], ["C", 0.5025, 0.839, 0.0124], ["C", 0.4983, 0.3365, 0.0158], ["C", 0.6616, 0.6644, 0.014], ["C", 0.8288, 0.0027, 0.0118], ["C", 0.6635, 0.1706, 0.0157], ["C", 0.8341, 0.5084, 0.0128], ["C", 0.0003, 0.8455, 0.0133], ["C", 0.9929, 0.338, 0.0146], ["Si", 0.1675, 0.6675, 0.0566], ["Si", 0.3336, 0.0004, 0.0565], ["Si", 0.1664, 0.1671, 0.0569], ["Si", 0.3338, 0.5014, 0.0572], ["Si", 0.5008, 0.8346, 0.0559], ["Si", 0.4997, 0.334, 0.0574], ["Si", 0.6657, 0.666, 0.0565], ["Si", 0.8323, 1.0, 0.0556], ["Si", 0.6662, 0.1669, 0.0572], ["Si", 0.8338, 0.5017, 0.0562], ["Si", 0.0, 0.8361, 0.0562], ["Si", 0.9979, 0.3341, 0.0569], ["C", 0.1667, 0.5, 0.0706], ["C", 0.3333, 0.8333, 0.0706], ["C", 0.1667, 1.0, 0.0706], ["C", 0.3333, 0.3333, 0.0706], ["C", 0.5, 0.6667, 0.0706], ["C", 0.5, 0.1667, 0.0706], ["C", 0.6667, 0.5, 0.0706], ["C", 0.8333, 0.8333, 0.0706], ["C", 0.6667, 1.0, 0.0706], ["C", 0.8333, 0.3333, 0.0706], ["C", 0.0, 0.6667, 0.0706], ["C", 0.0, 0.1667, 0.0706], ["Si", 0.1667, 0.5, 0.1131], ["Si", 0.3333, 0.8333, 0.1131], ["Si", 0.1667, 1.0, 0.1131], ["Si", 0.3333, 0.3333, 0.1131], ["Si", 0.5, 0.6667, 0.1131], ["Si", 0.5, 0.1667, 0.1131], ["Si", 0.6667, 0.5, 0.1131], ["Si", 0.8333, 0.8333, 0.1131], ["Si", 0.6667, 1.0, 0.1131], ["Si", 0.8333, 0.3333, 0.1131], ["Si", 0.0, 0.6667, 0.1131], ["Si", 0.0, 0.1667, 0.1131], ["C", 0.1667, 0.6667, 0.1273], ["C", 0.3333, 0.0, 0.1273], ["C", 0.1667, 0.1667, 0.1273], ["C", 0.3333, 0.5, 0.1273], ["C", 0.5, 0.8333, 0.1273], ["C", 0.5, 0.3333, 0.1273], ["C", 0.6667, 0.6667, 0.1273], ["C", 0.8333, 0.0, 0.1273], ["C", 0.6667, 0.1667, 0.1273], ["C", 0.8333, 0.5, 0.1273], ["C", 0.0, 0.8333, 0.1273], ["C", 0.0, 0.3333, 0.1273], ["Si", 0.1667, 0.6667, 0.1697], ["Si", 0.3333, 0.0, 0.1697], ["Si", 0.1667, 0.1667, 0.1697], ["Si", 0.3333, 0.5, 0.1697], ["Si", 0.5, 0.8333, 0.1697], ["Si", 0.5, 0.3333, 0.1697], ["Si", 0.6667, 0.6667, 0.1697], ["Si", 0.8333, 0.0, 0.1697], ["Si", 0.6667, 0.1667, 0.1697], ["Si", 0.8333, 0.5, 0.1697], ["Si", 0.0, 0.8333, 0.1697], ["Si", 0.0, 0.3333, 0.1697], ["C", 1.0, 0.5, 0.1837], ["C", 0.1667, 0.8333, 0.1837], ["C", 0.0, 0.0, 0.1837], ["C", 0.1667, 0.3333, 0.1837], ["C", 0.3333, 0.6667, 0.1837], ["C", 0.3333, 0.1667, 0.1837], ["C", 0.5, 0.5, 0.1837], ["C", 0.6667, 0.8333, 0.1837], ["C", 0.5, 1.0, 0.1837], ["C", 0.6667, 0.3333, 0.1837], ["C", 0.8333, 0.6667, 0.1837], ["C", 0.8333, 0.1667, 0.1837], ["Si", 1.0, 0.5, 0.2263], ["Si", 0.1667, 0.8333, 0.2263], ["Si", 0.0, 0.0, 0.2263], ["Si", 0.1667, 0.3333, 0.2263], ["Si", 0.3333, 0.6667, 0.2263], ["Si", 0.3333, 0.1667, 0.2263], ["Si", 0.5, 0.5, 0.2263], ["Si", 0.6667, 0.8333, 0.2263], ["Si", 0.5, 1.0, 0.2263], ["Si", 0.6667, 0.3333, 0.2263], ["Si", 0.8333, 0.6667, 0.2263], ["Si", 0.8333, 0.1667, 0.2263], ["C", 0.1667, 0.6667, 0.2404], ["C", 0.3333, 0.0, 0.2404], ["C", 0.1667, 0.1667, 0.2404], ["C", 0.3333, 0.5, 0.2404], ["C", 0.5, 0.8333, 0.2404], ["C", 0.5, 0.3333, 0.2404], ["C", 0.6667, 0.6667, 0.2404], ["C", 0.8333, 0.0, 0.2404], ["C", 0.6667, 0.1667, 0.2404], ["C", 0.8333, 0.5, 0.2404], ["C", 0.0, 0.8333, 0.2404], ["C", 0.0, 0.3333, 0.2404], ["H", 0.1667, 0.6667, 0.2645], ["H", 0.3333, 0.0, 0.2645], ["H", 0.1667, 0.1667, 0.2645], ["H", 0.3333, 0.5, 0.2645], ["H", 0.5, 0.8333, 0.2645], ["H", 0.5, 0.3333, 0.2645], ["H", 0.6667, 0.6667, 0.2645], ["H", 0.8333, 0.0, 0.2645], ["H", 0.6667, 0.1667, 0.2645], ["H", 0.8333, 0.5, 0.2645], ["H", 0.0, 0.8333, 0.2645], ["H", 0.0, 0.3333, 0.2645], ["O", 0.0275, 0.058, 0.657], ["O", 0.483, 0.3411, 0.914], ["O", 0.7701, 0.8518, 0.9111], ["Si", 0.4348, 0.3353, 0.6731], ["O", 0.6654, 0.9901, 0.7017], ["O", 0.2479, 0.3664, 0.8626], ["Nb", 0.7229, 0.004, 0.7869], ["O", 0.0048, 0.1225, 0.8745], ["O", 0.3633, 0.8783, 0.8535], ["Si", 0.7431, 0.734, 0.9379], ["O", 0.3874, 0.6371, 0.8477], ["Si", 0.0238, 0.0536, 0.7545], ["O", 0.687, 0.2369, 0.7101], ["O", 0.1267, 0.5403, 0.8693], ["Si", 0.2653, 0.1429, 0.802], ["O", 0.3451, 0.0495, 0.8089], ["O", 0.5793, 0.4267, 0.6932], ["O", 0.1582, 0.3352, 0.649], ["O", 0.9719, 0.2991, 0.7007], ["Si", 0.751, 0.6918, 0.7991], ["O", 0.9046, 0.7189, 0.8132], ["O", 0.6713, 0.8403, 0.6522], ["O", 0.7093, 0.5957, 0.9156], ["O", 0.514, 0.8381, 0.9172], ["O", 0.4673, 0.8629, 0.8084], ["O", 0.9735, 0.6712, 0.9188], ["Si", 0.4693, 0.8117, 0.8442], ["O", 0.6186, 0.8709, 0.8626], ["Si", 0.0058, 0.653, 0.8009], ["O", 0.0873, 0.8404, 0.7168], ["O", 0.6443, 0.3191, 0.9658], ["O", 0.6207, 0.0473, 0.7565], ["O", 0.1565, 0.1311, 0.8284], ["O", 0.4602, 0.4673, 0.6502], ["O", 0.7639, 0.6982, 0.7081], ["O", 0.7783, 0.3782, 0.9177], ["Si", 0.5231, 0.3999, 0.8287], ["O", 0.1502, 0.3541, 0.9678], ["Si", 0.5781, 0.8782, 0.6751], ["Si", 0.1701, 0.189, 0.8624], ["O", 0.8047, 0.1833, 0.9631], ["O", 0.7143, 0.8209, 0.8009], ["O", 0.9865, 0.488, 0.6528], ["O", 0.3527, 0.6664, 0.9632], ["O", 0.8293, 0.1877, 0.6524], ["O", 0.2193, 0.6898, 0.701], ["O", 0.4986, 0.9534, 0.6546], ["O", 0.9848, 0.6253, 0.7653], ["O", 0.2292, 0.262, 0.9258], ["O", 0.8971, 0.3016, 0.8649], ["Si", 0.9623, 0.4716, 0.8561], ["O", 0.1837, 0.1157, 0.7709], ["O", 0.92, 0.0965, 0.7736], ["O", 0.2789, 0.141, 0.8783], ["Si", 0.3839, 0.3205, 0.9427], ["O", 0.8407, 0.7098, 0.9635], ["Nb", 0.2408, 0.8684, 0.6947], ["Si", 0.0827, 0.2256, 0.9434], ["O", 0.3894, 0.1909, 0.6517], ["O", 0.1533, 0.8297, 0.9643], ["O", 0.3068, 0.6381, 0.6503], ["O", 0.7388, 0.1063, 0.8177], ["O", 0.7959, 0.6365, 0.6534], ["O", 0.6918, 0.3389, 0.652], ["O", 0.9958, 0.2667, 0.9193], ["Si", 0.661, 0.9032, 0.8979], ["O", 0.4665, 0.467, 0.9635], ["O", 0.2964, 0.2549, 0.6952], ["O", 0.3372, 0.5649, 0.9056], ["O", 0.043, 0.1074, 0.721], ["O", 0.3455, 0.1843, 0.965], ["Si", 0.3306, 0.8962, 0.8178], ["O", 0.7312, 0.6172, 0.7668], ["O", 0.7492, 0.0813, 0.9011], ["O", 0.4733, 0.7324, 0.6941], ["Nb", 0.6592, 0.1946, 0.9374], ["O", 0.2436, 0.4552, 0.6998], ["Si", 0.8231, 0.5406, 0.9061], ["Si", 0.5976, 0.0719, 0.7211], ["O", 0.2299, 0.7249, 0.9212], ["O", 0.8571, 0.5305, 0.7034], ["Nb", 0.8943, 0.7013, 0.7373], ["Si", 0.2698, 0.5248, 0.8717], ["Si", 0.3072, 0.6109, 0.6861], ["O", 0.5186, 0.0338, 0.9628], ["O", 0.4048, 0.3125, 0.8043], ["Si", 0.0939, 0.6898, 0.9423], ["O", 0.0239, 0.5423, 0.9631], ["O", 0.9684, 0.5084, 0.8207], ["O", 0.1748, 0.7708, 0.8075], ["O", 0.6576, 0.7888, 0.9617], ["Nb", 0.1125, 0.2406, 0.6867], ["Si", 0.9137, 0.1958, 0.8881], ["Si", 0.3626, 0.6992, 0.9275], ["O", 0.9425, 0.8775, 0.7575], ["Nb", 0.8435, 0.3378, 0.6806], ["O", 0.5351, 0.3215, 0.8575], ["Si", 0.739, 0.5637, 0.686], ["Si", 0.449, 0.2218, 0.8881], ["O", 0.4207, 0.9986, 0.7142], ["O", 0.8617, 0.5315, 0.8708], ["O", 0.0096, 0.0681, 0.9615], ["O", 0.1829, 0.853, 0.6542], ["O", 0.5177, 0.1313, 0.9025], ["O", 0.6312, 0.5629, 0.8233]]}, "structure_after_r2scan": {"lattice_angstrom": [[9.228, 5.328, 0.0], [-9.228, 5.328, 0.0], [0.0, 0.0, 44.511]], "sites_fractional": [["Si", 0.9988, 0.497, 0.6161], ["Si", 0.1678, 0.8339, 0.6169], ["Si", 0.0069, 0.0117, 0.6205], ["Si", 0.166, 0.3317, 0.6131], ["Si", 0.3285, 0.6583, 0.6142], ["Si", 0.3452, 0.1695, 0.6153], ["Si", 0.4934, 0.4934, 0.6139], ["Si", 0.6692, 0.8319, 0.6147], ["Si", 0.5003, 0.9888, 0.6172], ["Si", 0.6713, 0.3317, 0.6154], ["Si", 0.8271, 0.6592, 0.6169], ["Si", 0.8323, 0.1671, 0.6154], ["C", 0.1648, 0.6664, 0.6021], ["C", 0.3364, 0.9972, 0.6029], ["C", 0.1732, 0.166, 0.602], ["C", 0.3314, 0.4972, 0.5995], ["C", 0.499, 0.8266, 0.6012], ["C", 0.5062, 0.3345, 0.6004], ["C", 0.6643, 0.6631, 0.6019], ["C", 0.8371, 0.0014, 0.6027], ["C", 0.6625, 0.1602, 0.6019], ["C", 0.835, 0.4998, 0.6012], ["C", 0.9979, 0.8343, 0.6057], ["C", 0.9986, 0.3319, 0.6006], ["Si", 0.1656, 0.6666, 0.5594], ["Si", 0.3343, 0.9995, 0.5597], ["Si", 0.1676, 0.1658, 0.5596], ["Si", 0.3331, 0.4996, 0.5582], ["Si", 0.4997, 0.8323, 0.5591], ["Si", 0.5014, 0.3337, 0.5587], ["Si", 0.6661, 0.6657, 0.5593], ["Si", 0.8349, 0.0007, 0.5599], ["Si", 0.6652, 0.165, 0.5595], ["Si", 0.8337, 0.5001, 0.5592], ["Si", 0.9994, 0.8339, 0.5608], ["Si", 0.9992, 0.3331, 0.5589], ["C", 0.1667, 0.5, 0.5451], ["C", 0.3333, 0.8333, 0.5451], ["C", 0.1667, 1.0, 0.5451], ["C", 0.3333, 0.3333, 0.5451], ["C", 0.5, 0.6667, 0.5451], ["C", 0.5, 0.1667, 0.5451], ["C", 0.6667, 0.5, 0.5451], ["C", 0.8333, 0.8333, 0.5451], ["C", 0.6667, 1.0, 0.5451], ["C", 0.8333, 0.3333, 0.5451], ["C", 0.0, 0.6667, 0.5451], ["C", 0.0, 0.1667, 0.5451], ["Si", 0.1667, 0.5, 0.5025], ["Si", 0.3333, 0.8333, 0.5025], ["Si", 0.1667, 1.0, 0.5025], ["Si", 0.3333, 0.3333, 0.5025], ["Si", 0.5, 0.6667, 0.5025], ["Si", 0.5, 0.1667, 0.5025], ["Si", 0.6667, 0.5, 0.5025], ["Si", 0.8333, 0.8333, 0.5025], ["Si", 0.6667, 1.0, 0.5025], ["Si", 0.8333, 0.3333, 0.5025], ["Si", 0.0, 0.6667, 0.5025], ["Si", 0.0, 0.1667, 0.5025], ["C", 0.1667, 0.6667, 0.4884], ["C", 0.3333, 0.0, 0.4884], ["C", 0.1667, 0.1667, 0.4884], ["C", 0.3333, 0.5, 0.4884], ["C", 0.5, 0.8333, 0.4884], ["C", 0.5, 0.3333, 0.4884], ["C", 0.6667, 0.6667, 0.4884], ["C", 0.8333, 0.0, 0.4884], ["C", 0.6667, 0.1667, 0.4884], ["C", 0.8333, 0.5, 0.4884], ["C", 0.0, 0.8333, 0.4884], ["C", 0.0, 0.3333, 0.4884], ["Si", 0.1667, 0.6667, 0.446], ["Si", 0.3333, 0.0, 0.446], ["Si", 0.1667, 0.1667, 0.446], ["Si", 0.3333, 0.5, 0.446], ["Si", 0.5, 0.8333, 0.446], ["Si", 0.5, 0.3333, 0.446], ["Si", 0.6667, 0.6667, 0.446], ["Si", 0.8333, 0.0, 0.446], ["Si", 0.6667, 0.1667, 0.446], ["Si", 0.8333, 0.5, 0.446], ["Si", 0.0, 0.8333, 0.446], ["Si", 0.0, 0.3333, 0.446], ["C", 1.0, 0.5, 0.4319], ["C", 0.1667, 0.8333, 0.4319], ["C", 0.0, 0.0, 0.4319], ["C", 0.1667, 0.3333, 0.4319], ["C", 0.3333, 0.6667, 0.4319], ["C", 0.3333, 0.1667, 0.4319], ["C", 0.5, 0.5, 0.4319], ["C", 0.6667, 0.8333, 0.4319], ["C", 0.5, 1.0, 0.4319], ["C", 0.6667, 0.3333, 0.4319], ["C", 0.8333, 0.6667, 0.4319], ["C", 0.8333, 0.1667, 0.4319], ["Si", 1.0, 0.5, 0.3894], ["Si", 0.1667, 0.8333, 0.3894], ["Si", 0.0, 0.0, 0.3894], ["Si", 0.1667, 0.3333, 0.3894], ["Si", 0.3333, 0.6667, 0.3894], ["Si", 0.3333, 0.1667, 0.3894], ["Si", 0.5, 0.5, 0.3894], ["Si", 0.6667, 0.8333, 0.3894], ["Si", 0.5, 1.0, 0.3894], ["Si", 0.6667, 0.3333, 0.3894], ["Si", 0.8333, 0.6667, 0.3894], ["Si", 0.8333, 0.1667, 0.3894], ["C", 0.1667, 0.6667, 0.3752], ["C", 0.3333, 0.0, 0.3752], ["C", 0.1667, 0.1667, 0.3752], ["C", 0.3333, 0.5, 0.3752], ["C", 0.5, 0.8333, 0.3752], ["C", 0.5, 0.3333, 0.3752], ["C", 0.6667, 0.6667, 0.3752], ["C", 0.8333, 0.0, 0.3752], ["C", 0.6667, 0.1667, 0.3752], ["C", 0.8333, 0.5, 0.3752], ["C", 0.0, 0.8333, 0.3752], ["C", 0.0, 0.3333, 0.3752], ["H", 0.1667, 0.6667, 0.3512], ["H", 0.3333, 0.0, 0.3512], ["H", 0.1667, 0.1667, 0.3512], ["H", 0.3333, 0.5, 0.3512], ["H", 0.5, 0.8333, 0.3512], ["H", 0.5, 0.3333, 0.3512], ["H", 0.6667, 0.6667, 0.3512], ["H", 0.8333, 0.0, 0.3512], ["H", 0.6667, 0.1667, 0.3512], ["H", 0.8333, 0.5, 0.3512], ["H", 0.0, 0.8333, 0.3512], ["H", 0.0, 0.3333, 0.3512], ["Si", 0.0037, 0.5069, 0.9994], ["Si", 0.1652, 0.8348, 0.0003], ["Si", 0.0024, 0.0134, 0.998], ["Si", 0.1632, 0.3384, 0.0031], ["Si", 0.3366, 0.6676, 0.9995], ["Si", 0.3346, 0.1681, 0.0015], ["Si", 0.4926, 0.4923, 0.0001], ["Si", 0.6643, 0.8242, 0.9977], ["Si", 0.5016, 0.0042, 0.9993], ["Si", 0.6635, 0.3328, 0.0019], ["Si", 0.8336, 0.6738, 0.9999], ["Si", 0.8262, 0.1683, 0.9997], ["C", 0.1702, 0.6699, 0.0141], ["C", 0.3327, 0.9999, 0.0136], ["C", 0.1677, 0.171, 0.0146], ["C", 0.3331, 0.5022, 0.0148], ["C", 0.5027, 0.8354, 0.0122], ["C", 0.499, 0.3336, 0.0156], ["C", 0.662, 0.6612, 0.0138], ["C", 0.8294, 0.9992, 0.0117], ["C", 0.6644, 0.1676, 0.0155], ["C", 0.8343, 0.5046, 0.0127], ["C", 0.0007, 0.8416, 0.013], ["C", 0.9941, 0.3353, 0.0143], ["Si", 0.1677, 0.6671, 0.0565], ["Si", 0.3334, 0.9997, 0.0564], ["Si", 0.1665, 0.1666, 0.0568], ["Si", 0.3338, 0.5007, 0.0569], ["Si", 0.5009, 0.8339, 0.0558], ["Si", 0.4999, 0.3336, 0.0573], ["Si", 0.6654, 0.6652, 0.0564], ["Si", 0.8322, 0.9993, 0.0556], ["Si", 0.6663, 0.1664, 0.0571], ["Si", 0.8336, 0.5009, 0.0561], ["Si", 0.0002, 0.8356, 0.0561], ["Si", 0.998, 0.3337, 0.0567], ["C", 0.1667, 0.5, 0.0706], ["C", 0.3333, 0.8333, 0.0706], ["C", 0.1667, 1.0, 0.0706], ["C", 0.3333, 0.3333, 0.0706], ["C", 0.5, 0.6667, 0.0706], ["C", 0.5, 0.1667, 0.0706], ["C", 0.6667, 0.5, 0.0706], ["C", 0.8333, 0.8333, 0.0706], ["C", 0.6667, 1.0, 0.0706], ["C", 0.8333, 0.3333, 0.0706], ["C", 0.0, 0.6667, 0.0706], ["C", 0.0, 0.1667, 0.0706], ["Si", 0.1667, 0.5, 0.1131], ["Si", 0.3333, 0.8333, 0.1131], ["Si", 0.1667, 1.0, 0.1131], ["Si", 0.3333, 0.3333, 0.1131], ["Si", 0.5, 0.6667, 0.1131], ["Si", 0.5, 0.1667, 0.1131], ["Si", 0.6667, 0.5, 0.1131], ["Si", 0.8333, 0.8333, 0.1131], ["Si", 0.6667, 1.0, 0.1131], ["Si", 0.8333, 0.3333, 0.1131], ["Si", 0.0, 0.6667, 0.1131], ["Si", 0.0, 0.1667, 0.1131], ["C", 0.1667, 0.6667, 0.1273], ["C", 0.3333, 0.0, 0.1273], ["C", 0.1667, 0.1667, 0.1273], ["C", 0.3333, 0.5, 0.1273], ["C", 0.5, 0.8333, 0.1273], ["C", 0.5, 0.3333, 0.1273], ["C", 0.6667, 0.6667, 0.1273], ["C", 0.8333, 0.0, 0.1273], ["C", 0.6667, 0.1667, 0.1273], ["C", 0.8333, 0.5, 0.1273], ["C", 0.0, 0.8333, 0.1273], ["C", 0.0, 0.3333, 0.1273], ["Si", 0.1667, 0.6667, 0.1697], ["Si", 0.3333, 0.0, 0.1697], ["Si", 0.1667, 0.1667, 0.1697], ["Si", 0.3333, 0.5, 0.1697], ["Si", 0.5, 0.8333, 0.1697], ["Si", 0.5, 0.3333, 0.1697], ["Si", 0.6667, 0.6667, 0.1697], ["Si", 0.8333, 0.0, 0.1697], ["Si", 0.6667, 0.1667, 0.1697], ["Si", 0.8333, 0.5, 0.1697], ["Si", 0.0, 0.8333, 0.1697], ["Si", 0.0, 0.3333, 0.1697], ["C", 1.0, 0.5, 0.1837], ["C", 0.1667, 0.8333, 0.1837], ["C", 0.0, 0.0, 0.1837], ["C", 0.1667, 0.3333, 0.1837], ["C", 0.3333, 0.6667, 0.1837], ["C", 0.3333, 0.1667, 0.1837], ["C", 0.5, 0.5, 0.1837], ["C", 0.6667, 0.8333, 0.1837], ["C", 0.5, 1.0, 0.1837], ["C", 0.6667, 0.3333, 0.1837], ["C", 0.8333, 0.6667, 0.1837], ["C", 0.8333, 0.1667, 0.1837], ["Si", 1.0, 0.5, 0.2263], ["Si", 0.1667, 0.8333, 0.2263], ["Si", 0.0, 0.0, 0.2263], ["Si", 0.1667, 0.3333, 0.2263], ["Si", 0.3333, 0.6667, 0.2263], ["Si", 0.3333, 0.1667, 0.2263], ["Si", 0.5, 0.5, 0.2263], ["Si", 0.6667, 0.8333, 0.2263], ["Si", 0.5, 1.0, 0.2263], ["Si", 0.6667, 0.3333, 0.2263], ["Si", 0.8333, 0.6667, 0.2263], ["Si", 0.8333, 0.1667, 0.2263], ["C", 0.1667, 0.6667, 0.2404], ["C", 0.3333, 0.0, 0.2404], ["C", 0.1667, 0.1667, 0.2404], ["C", 0.3333, 0.5, 0.2404], ["C", 0.5, 0.8333, 0.2404], ["C", 0.5, 0.3333, 0.2404], ["C", 0.6667, 0.6667, 0.2404], ["C", 0.8333, 0.0, 0.2404], ["C", 0.6667, 0.1667, 0.2404], ["C", 0.8333, 0.5, 0.2404], ["C", 0.0, 0.8333, 0.2404], ["C", 0.0, 0.3333, 0.2404], ["H", 0.1667, 0.6667, 0.2645], ["H", 0.3333, 0.0, 0.2645], ["H", 0.1667, 0.1667, 0.2645], ["H", 0.3333, 0.5, 0.2645], ["H", 0.5, 0.8333, 0.2645], ["H", 0.5, 0.3333, 0.2645], ["H", 0.6667, 0.6667, 0.2645], ["H", 0.8333, 0.0, 0.2645], ["H", 0.6667, 0.1667, 0.2645], ["H", 0.8333, 0.5, 0.2645], ["H", 0.0, 0.8333, 0.2645], ["H", 0.0, 0.3333, 0.2645], ["O", 0.0266, 0.055, 0.6566], ["O", 0.4847, 0.3289, 0.914], ["O", 0.7698, 0.8372, 0.9106], ["Si", 0.4352, 0.3327, 0.6727], ["O", 0.6689, 0.9848, 0.7009], ["O", 0.2502, 0.3499, 0.8627], ["Nb", 0.7247, 0.9883, 0.7866], ["O", 0.0066, 0.1066, 0.8741], ["O", 0.3648, 0.8593, 0.853], ["Si", 0.7423, 0.7222, 0.9379], ["O", 0.3902, 0.6191, 0.8478], ["Si", 0.0257, 0.0407, 0.7543], ["O", 0.6893, 0.2309, 0.7104], ["O", 0.1271, 0.5219, 0.868], ["Si", 0.2674, 0.1235, 0.8017], ["O", 0.3402, 0.0222, 0.8071], ["O", 0.5804, 0.4227, 0.6927], ["O", 0.1587, 0.3313, 0.6491], ["O", 0.9734, 0.2929, 0.6998], ["Si", 0.7533, 0.6767, 0.7986], ["O", 0.9074, 0.7034, 0.8125], ["O", 0.6716, 0.837, 0.6515], ["O", 0.7101, 0.5836, 0.9155], ["O", 0.5131, 0.8238, 0.9162], ["O", 0.4661, 0.8401, 0.8078], ["O", 0.9749, 0.6632, 0.9182], ["Si", 0.4713, 0.7933, 0.8437], ["O", 0.6213, 0.8557, 0.8621], ["Si", 0.004, 0.6324, 0.8002], ["O", 0.0889, 0.831, 0.7167], ["O", 0.646, 0.3135, 0.9654], ["O", 0.6266, 0.035, 0.7561], ["O", 0.1623, 0.1133, 0.8288], ["O", 0.4602, 0.4648, 0.65], ["O", 0.7673, 0.6925, 0.7083], ["O", 0.7807, 0.3683, 0.9175], ["Si", 0.5288, 0.3818, 0.8282], ["O", 0.1501, 0.3458, 0.9671], ["Si", 0.5787, 0.8739, 0.6744], ["Si", 0.1731, 0.1725, 0.8626], ["O", 0.8071, 0.1751, 0.9628], ["O", 0.7157, 0.8051, 0.8009], ["O", 0.9861, 0.4824, 0.6527], ["O", 0.3531, 0.6602, 0.963], ["O", 0.8265, 0.1811, 0.6519], ["O", 0.222, 0.6861, 0.7004], ["O", 0.4986, 0.9496, 0.6544], ["O", 0.9845, 0.6072, 0.7647], ["O", 0.2315, 0.2537, 0.9254], ["O", 0.8962, 0.284, 0.8643], ["Si", 0.9613, 0.4541, 0.8555], ["O", 0.1856, 0.1033, 0.7709], ["O", 0.9212, 0.0816, 0.774], ["O", 0.2813, 0.1251, 0.879], ["Si", 0.3858, 0.3129, 0.9426], ["O", 0.8406, 0.7002, 0.9633], ["Nb", 0.2438, 0.8644, 0.6943], ["Si", 0.0848, 0.2161, 0.9431], ["O", 0.3904, 0.1891, 0.6512], ["O", 0.1546, 0.8232, 0.9637], ["O", 0.3067, 0.6339, 0.65], ["O", 0.7339, 0.0887, 0.8173], ["O", 0.7958, 0.6333, 0.6531], ["O", 0.6929, 0.3353, 0.6518], ["O", 0.9972, 0.254, 0.9185], ["Si", 0.6613, 0.889, 0.8973], ["O", 0.4683, 0.4615, 0.9629], ["O", 0.2972, 0.2519, 0.6949], ["O", 0.3348, 0.5511, 0.9057], ["O", 0.0448, 0.0983, 0.7211], ["O", 0.3462, 0.1777, 0.965], ["Si", 0.3287, 0.8718, 0.8172], ["O", 0.7331, 0.6038, 0.7662], ["O", 0.751, 0.0663, 0.9004], ["O", 0.4752, 0.7275, 0.6935], ["Nb", 0.6618, 0.1868, 0.9377], ["O", 0.245, 0.4511, 0.6997], ["Si", 0.8254, 0.5306, 0.9057], ["Si", 0.6019, 0.0651, 0.7209], ["O", 0.2292, 0.7137, 0.9205], ["O", 0.8575, 0.5242, 0.7027], ["Nb", 0.8963, 0.6885, 0.7369], ["Si", 0.2704, 0.5077, 0.8715], ["Si", 0.3089, 0.606, 0.6857], ["O", 0.5186, 0.0266, 0.9626], ["O", 0.4115, 0.2897, 0.8041], ["Si", 0.0952, 0.6828, 0.9419], ["O", 0.0246, 0.5358, 0.9628], ["O", 0.9605, 0.4857, 0.82], ["O", 0.1739, 0.7428, 0.8078], ["O", 0.6602, 0.7828, 0.9613], ["Nb", 0.1114, 0.2329, 0.6864], ["Si", 0.9151, 0.1801, 0.8875], ["Si", 0.3612, 0.6873, 0.9271], ["O", 0.946, 0.8651, 0.7573], ["Nb", 0.8426, 0.3301, 0.6795], ["O", 0.5379, 0.3066, 0.8579], ["Si", 0.7402, 0.559, 0.6856], ["Si", 0.4516, 0.2083, 0.8885], ["O", 0.4249, 0.9907, 0.7145], ["O", 0.865, 0.5181, 0.8707], ["O", 0.0116, 0.0594, 0.9612], ["O", 0.1842, 0.849, 0.6541], ["O", 0.5225, 0.1195, 0.9027], ["O", 0.6333, 0.5445, 0.8223]]}, "definitions": "The barrier for holes is the channel's valence edge less the insulator's, and that for electrons is the insulator's conduction edge less the channel's. By our own rule, the glass's valence edge passes over one filled level for every 20 anions, which in oxides usually puts it 0.2 to 0.7 eV under the highest, and with nitrogen can put it further. Its conduction edge passes over up to as many empty levels that are spread over fewer than ten atoms.", "run_times": ["r²SCAN and HSE06 on the channel's crystal (8 atoms): 8 s on 16 vCPUs (Intel Xeon).", "melt, quench and vibrations of the glass with PET-MAD, 6 runs (124 atoms): 2,899 to 3,081 s each on 4 vCPUs (AMD EPYC).", "r²SCAN relaxation of the glass in the DFT code, 6 runs (124 atoms): 140 to 520 s each on 16 vCPUs (AMD EPYC, Intel Xeon).", "levels of the glass in the DFT code, once with HSE06 and twice with dielectric-dependent PBE0, 6 runs (124 atoms): 265 to 949 s each on 16 vCPUs (AMD EPYC, Intel Xeon).", "melt and quench of the insulator on the channel with PET-MAD, 10 runs (273 atoms): 760 to 2,359 s each on 16 vCPUs (AMD EPYC, Intel Xeon).", "r²SCAN relaxation of the stack in the DFT code, 10 runs (369 atoms): 163 to 709 s each on 16 vCPUs (AMD EPYC, Intel Xeon)."]}